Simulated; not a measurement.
{"formula": "CsPbPaS4", "space_group": "Imma", "property": "electric field gradients and quadrupole couplings", "method": {"name": "r²SCAN+rVV10", "program": "dft", "known_error": "In our tests on 74 crystals, 83 quadrupole couplings of various elements lay typically 10% from the measured ones, and within 25% four times in five, though small ones can be far off."}, "notes": ["The gradients are for atoms at rest. Vzz is the tensor's principal value of largest size. A coupling is the size of eQVzz/h, for the isotope's tabulated quadrupole moment Q (Stone, IAEA, INDC(NDS)-0833, 2021). A site's number counts its element's sites in the structure's order. The gradients are calculated with harder PAW data than usual, which can change the gradients at elements other than Pa by about a tenth.", "Spin–orbit coupling is left out, which can move the gradients at and beside Pb and Pa. In our tests it moved some heavy elements' by next to nothing, and Bi's in Bi₂Se₃ by over half.", "The remaining notes are on the crystal's structure and ground state.", "Few compounds of Pa have been made, so a missing competing phase is likelier than usual.", "Without spin–orbit coupling, the gap in r²SCAN+rVV10 of a compound of Pb, Bi or Po can be far wider than the real one, as it is in PbTe and Bi₂Te₃.", "With spin–orbit coupling a gap in r²SCAN+rVV10 is usually too narrow, so it needn't be nearer the real one than the gap without."], "caution": "Some of these results are doubtful; see the notes after them.", "values": {"sites": {"Cs": {"Vzz_1e21_V_per_m2": 6.42, "asymmetry": 0.7, "isotope": "133Cs", "quadrupole_coupling_size_MHz": 0.532, "highest_NQR_line_MHz": 0.108}, "Pb": {"Vzz_1e21_V_per_m2": 13.3, "asymmetry": 0.24}, "Pa": {"Vzz_1e21_V_per_m2": 33.9, "asymmetry": 0.7, "Vzz_axis": "along b"}, "S1": {"Vzz_1e21_V_per_m2": 2.85, "asymmetry": 0.9, "isotope": "33S", "quadrupole_coupling_size_MHz": 4.79, "highest_NQR_line_MHz": 2.7}, "S2": {"Vzz_1e21_V_per_m2": 5.45, "asymmetry": 0.67, "isotope": "33S", "quadrupole_coupling_size_MHz": 9.15, "highest_NQR_line_MHz": 4.91}}}, "structure": {"cell": {"a": 8.354, "b": 9.903, "c": 10.695}, "sites": [["Cs", "4e", 0, 0.25, 0.6961], ["Pb", "4a", 0, 0, 0], ["Pa", "4c", 0.25, 0.25, 0.25], ["S", "8h", 0, 0.0785, 0.2665], ["S", "8i", 0.2102, 0.25, 0.0113]], "relaxed_in": "r²SCAN+rVV10", "starting_structure": "a calculated one from the Alexandria database"}, "ground_state": {"method": "r²SCAN+rVV10", "program": "dft", "energy_above_hull_meV_per_atom": 103, "magnetic_order": "none"}, "notes_on_the_results": {"notes": ["Where the asymmetry is near 1, Vzz's sign and axis say little."]}, "run_times": {"this_property": ["r²SCAN+rVV10 single point with electric field gradients (14 atoms, 96 k-points, 800 eV cutoff): 95 s on 16 vCPUs (Intel Xeon)."]}}